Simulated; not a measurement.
{"material": "amorphous Sn₆₉Ga₂₅In₆ oxide", "family": "amorphous oxide semiconductors", "design": {"base": "Sn", "second": "Ga", "second_percent": 25, "third": "In", "third_percent": 6, "fourth": null, "fourth_percent": 0}, "nominal_atomic_percent": {"Ga": 8.79, "In": 2.11, "O": 64.85, "Sn": 24.25}, "method": "One cell of this glass, which learned potentials quenched from the melt and DFT then relaxed. One cell's values scatter about the glass's. Springs kept the hot anions from pairing. So fast a quench leaves more disorder than a real glass has, and the composition may really crystallise or unmix. VASP then calculated the cells in r²SCAN+rVV10 at one k-point, without spin. A cell counts as relaxed if no force is over 0.15 eV/Å. A learned potential proposes how the ions follow a strain or a field, and directions in which it slides are pinned. That can leave one cell's modulus a fifth too high. The moduli are Voigt's averages, an upper bound. Neighbours are counted within 1.32 times the cation's usual distance to its three nearest anions, and their means are over the cations. The mean bond length averages each kind of bond's median. The formation energy is from the elements' crystals and molecules, whose runs had their own cutoff and k-meshes, with no correction. The electrons' responses are plain r²SCAN's. ε∞ is from our DFT code, by perturbation theory on a 3×3×3 mesh, with the cells as VASP had relaxed them. The ions' part of κ is VASP's, with Born charges from a finite field at one k-point. The spectrum is VASP's, of independent electrons on a 3×3×3 mesh, with the empty bands raised by HSE06's shift. Tauc's line is fitted where α is 30,000 to 200,000 per cm, and no gap is given where it ends well below the cells' lowest transitions. The index is at 633 nm, from our DFT code's ε∞, with that spectrum's dispersion.", "check_against_measurements": {"summary": "Against measurements on dense films and bulk glasses of oxides and oxynitrides, this method's mean error, and its root-mean-square error in a change, were: density 1% low and 5% (45 cases); Young's modulus 18% low and 21% (29 cases); index 1% high and 3% (34 cases); dielectric constant κ 3% low and 37% (76 cases); Tauc gap 13% low and 23% (31 cases, and 1 with no value). Over amorphous materials of all sorts, they were 1% high and 2% for 50 bond lengths, and 1% high and 13% for 53 coordination numbers. No formation energy or thermal conductivity was compared. Those cases had ε∞ from VASP's finite field at one k-point, so the index and κ with our DFT code's ε∞ haven't been compared with measurements.", "properties": {"density": {"bar": "met", "least_change_taken_as_resolved": "12%"}, "Young's modulus": {"bar": "missed, with an error in a change of 21% (23% among films), against a bar of 11% and 64% for predicting no change", "least_change_taken_as_resolved": "26%"}, "refractive index": {"bar": "missed, with an error in a change of 4.1% among films, against a bar of 3.5% and 19% for predicting no change", "least_change_taken_as_resolved": "7%"}, "dielectric constant κ": {"bar": "missed, with an error in a change of 37% (45% among films), against a bar of 15% and 90% for predicting no change", "least_change_taken_as_resolved": "57%"}, "mean bond length": {"bar": "missed, with an error in a change of 2.7% among films, against a bar of 2% and 22% for predicting no change", "least_change_taken_as_resolved": "4%"}, "mean coordination number": {"bar": "missed, with an error in a change of 13% (15% among films), against a bar of 10% and 69% for predicting no change", "least_change_taken_as_resolved": "17%"}}}, "atoms_in_the_cell": {"Ga": 10, "In": 2, "O": 66, "Sn": 24}, "density_g_per_cm3": 6.341, "youngs_modulus_gpa": 127.362, "mean_coordination": 5.5, "mean_bond_length_angstrom": 2.031, "formation_energy_ev_per_atom": -1.81, "static_dielectric_constant": 14.859, "refractive_index": 2.088, "bulk_modulus_gpa": 117.444, "shear_modulus_gpa": 48.27, "electronic_dielectric_constant": 4.166, "hse06_gap_between_levels_at_gamma_ev": 2.489, "failures": [], "structure_from_the_learned_potential": {"cubic_cell_side_angstrom": 10.831, "positions_angstrom": {"Ga": [[9.368, 7.202, 3.194], [6.194, 8.84, 0.09], [2.032, 3.735, 0.803], [6.487, 8.704, 4.115], [0.861, 9.474, 2.615], [8.115, 3.687, 0.07], [0.285, 0.373, 5.309], [8.144, 6.688, 9.417], [3.186, 1.597, 4.282], [8.13, 10.01, 2.131]], "In": [[3.316, 9.223, 5.003], [8.335, 10.402, 6.772]], "O": [[3.815, 2.11, 2.428], [3.691, 1.761, 7.45], [2.535, 7.372, 0.614], [0.446, 0.371, 3.463], [4.985, 1.604, 4.897], [6.769, 2.671, 2.65], [7.115, 10.232, 5.042], [9.705, 1.237, 6.109], [9.343, 7.684, 10.51], [7.326, 2.546, 5.316], [8.816, 5.525, 2.633], [3.524, 10.722, 3.613], [8.571, 0.75, 2.95], [5.361, 1.499, 0.435], [6.414, 4.338, 0.358], [3.652, 4.687, 1.445], [3.688, 8.19, 9.111], [1.462, 8.623, 4.208], [3.009, 2.953, 10.356], [5.706, 3.091, 8.572], [4.043, 5.644, 9.523], [5.906, 10.104, 9.345], [1.043, 1.328, 7.982], [1.039, 6.154, 9.259], [2.021, 2.786, 4.915], [5.332, 4.374, 6.23], [9.52, 6.674, 7.863], [2.097, 0.198, 5.672], [9.294, 10.655, 8.672], [7.752, 9.861, 0.349], [0.752, 5.132, 0.992], [2.8, 4.558, 7.496], [6.802, 6.963, 4.96], [0.512, 5.349, 4.036], [4.616, 6.824, 7.077], [4.511, 9.488, 0.645], [10.272, 9.699, 6.065], [5.815, 7.33, 1.225], [7.176, 5.724, 7.993], [6.486, 7.597, 9.54], [9.575, 7.33, 5.049], [0.469, 3.39, 9.436], [9.056, 3.225, 7.971], [6.799, 0.98, 7.512], [0.74, 8.834, 10.166], [10.538, 0.855, 10.737], [0.997, 2.761, 2.044], [0.018, 7.673, 2.151], [8.312, 4.885, 5.537], [9.452, 3.173, 3.908], [9.369, 3.155, 1.335], [0.173, 4.081, 6.635], [4.759, 8.04, 4.152], [9.0, 5.101, 10.032], [6.132, 10.457, 2.659], [2.906, 0.062, 9.488], [4.402, 9.816, 6.762], [5.767, 4.916, 3.368], [1.297, 6.393, 6.551], [1.986, 8.72, 7.114], [7.958, 8.406, 2.981], [7.384, 8.511, 7.163], [8.092, 2.001, 10.082], [2.145, 10.205, 1.455], [3.143, 5.776, 4.584], [10.045, 10.003, 1.623]], "Sn": [[10.386, 4.898, 8.45], [6.792, 1.089, 3.952], [6.329, 1.245, 9.496], [5.332, 5.043, 8.14], [2.687, 9.28, 10.572], [10.559, 4.336, 2.586], [10.052, 1.725, 8.975], [0.463, 8.039, 5.851], [2.319, 2.85, 8.531], [0.474, 6.981, 0.251], [9.738, 9.726, 10.421], [4.999, 6.037, 4.879], [4.252, 0.212, 1.796], [1.764, 4.67, 5.439], [7.597, 4.231, 3.724], [2.668, 10.737, 7.571], [5.484, 8.625, 7.996], [4.288, 6.37, 0.56], [5.189, 3.322, 1.55], [10.285, 1.345, 1.91], [2.643, 6.739, 8.066], [8.126, 6.703, 6.403], [5.567, 2.347, 6.635], [9.303, 3.155, 5.953]]}}, "structure_relaxed_by_dft": {"cubic_cell_side_angstrom": 10.816, "positions_angstrom": {"Ga": [[9.363, 7.19, 3.191], [6.187, 8.828, 0.094], [2.025, 3.722, 0.793], [6.463, 8.688, 4.087], [0.867, 9.466, 2.615], [8.103, 3.682, 0.067], [0.293, 0.397, 5.308], [8.13, 6.678, 9.409], [3.162, 1.579, 4.283], [8.117, 10.001, 2.126]], "In": [[3.308, 9.193, 4.986], [8.324, 10.389, 6.758]], "O": [[3.798, 2.11, 2.432], [3.701, 1.755, 7.434], [2.533, 7.367, 0.616], [0.459, 0.385, 3.46], [4.973, 1.608, 4.884], [6.754, 2.662, 2.639], [7.095, 10.21, 5.039], [9.696, 1.251, 6.123], [9.333, 7.678, 10.498], [7.317, 2.542, 5.313], [8.801, 5.514, 2.618], [3.516, 10.685, 3.597], [8.561, 0.756, 2.959], [5.353, 1.49, 0.438], [6.395, 4.336, 0.349], [3.643, 4.677, 1.448], [3.677, 8.194, 9.089], [1.445, 8.606, 4.213], [3.03, 2.935, 10.344], [5.702, 3.084, 8.567], [4.042, 5.648, 9.525], [5.885, 10.089, 9.328], [1.047, 1.323, 7.96], [1.042, 6.153, 9.247], [1.983, 2.773, 4.92], [5.329, 4.367, 6.219], [9.517, 6.671, 7.851], [2.113, 0.21, 5.656], [9.293, 10.632, 8.654], [7.741, 9.866, 0.332], [0.742, 5.124, 0.985], [2.813, 4.55, 7.496], [6.781, 6.961, 4.966], [0.499, 5.355, 4.033], [4.601, 6.814, 7.063], [4.5, 9.465, 0.649], [10.25, 9.697, 6.045], [5.821, 7.318, 1.256], [7.168, 5.705, 7.98], [6.467, 7.573, 9.532], [9.558, 7.324, 5.051], [0.485, 3.385, 9.439], [9.048, 3.23, 7.973], [6.792, 0.971, 7.499], [0.74, 8.831, 10.144], [10.527, 0.861, 10.726], [1.001, 2.752, 2.044], [0.031, 7.663, 2.148], [8.294, 4.884, 5.523], [9.451, 3.162, 3.906], [9.35, 3.145, 1.34], [0.17, 4.09, 6.632], [4.734, 8.007, 4.116], [8.999, 5.099, 10.029], [6.118, 10.434, 2.649], [2.915, 0.078, 9.477], [4.399, 9.799, 6.74], [5.759, 4.911, 3.355], [1.325, 6.394, 6.537], [1.959, 8.729, 7.128], [7.949, 8.387, 2.965], [7.38, 8.497, 7.163], [8.085, 1.988, 10.067], [2.136, 10.218, 1.437], [3.14, 5.732, 4.55], [10.032, 9.988, 1.622]], "Sn": [[10.379, 4.894, 8.451], [6.778, 1.083, 3.949], [6.322, 1.235, 9.484], [5.318, 5.029, 8.135], [2.682, 9.274, 10.552], [10.547, 4.33, 2.583], [10.049, 1.719, 8.959], [0.452, 8.032, 5.865], [2.331, 2.841, 8.521], [0.476, 6.978, 0.252], [9.725, 9.716, 10.405], [4.989, 6.021, 4.87], [4.233, 0.213, 1.787], [1.753, 4.666, 5.431], [7.59, 4.222, 3.706], [2.675, 10.722, 7.559], [5.479, 8.616, 7.979], [4.289, 6.364, 0.584], [5.174, 3.31, 1.542], [10.27, 1.349, 1.916], [2.647, 6.734, 8.065], [8.113, 6.694, 6.399], [5.57, 2.346, 6.623], [9.286, 3.163, 5.949]]}}, "run_times": ["r²SCAN response to a field in our DFT code, 4 runs (97 to 102 atoms): 28 to 37 s each on one H100."]}